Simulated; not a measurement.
{"formula": "Ba5Ta4O15", "space_group": "P-3m1", "property": "a calculation that gave no result", "of": {"calculation": "a search for hops in a learned potential", "settings": {"ion": "O", "by": "interstitial"}}, "method": {"name": "a search for hops in a learned potential, for the crystal as relaxed in r²SCAN", "program": "UPET 0.3.1, and the DFT code"}, "notes": ["The remaining notes are on the crystal's structure and ground state.", "In a wide-gap oxide of Ti, V, Nb, Ta, Mo or W, the gap in r²SCAN is typically 0 to 15% below the measured edge of absorption, by our tests.", "With spin–orbit coupling a gap in r²SCAN is usually too narrow, so it needn't be nearer the real one than the gap without."], "structure": {"cell": {"a": 5.8, "c": 11.85}, "sites": [["Ba", "1a", 0, 0, 0], ["Ba", "2d", "1/3", "2/3", 0.2114], ["Ba", "2d", "1/3", "2/3", 0.5681], ["Ta", "2c", 0, 0, 0.3137], ["Ta", "2d", "1/3", "2/3", 0.8962], ["O", "3e", 0.5, 0, 0], ["O", "6i", 0.1633, 0.8367, 0.3859], ["O", "6i", 0.1689, 0.8311, 0.8093]], "relaxed_in": "r²SCAN", "starting_structure": "a measured one from the Crystallography Open Database"}, "ground_state": {"method": "r²SCAN", "program": "dft", "energy_above_hull_meV_per_atom": 0, "magnetic_order": "none"}, "notes_on_the_results": {"notes": ["No barrier is given for interstitial O, since the search in the learned potential failed to reach the saddle of a hop that may decide the barrier, and a second search, in PET-OMat, gave no sound path either. So DFT had no sound path to calculate. The search ran in the learned potential PET-MAD, in a supercell of 72 atoms that repeats every 10.0 Å, with the crystal's lattice held. The interstitial and its saddles were then relaxed again in a cell of 216 atoms (15.5 Å), whose energies are given. The potential has no notion of charge. The interstitial can rest in several forms. Form A is at (0.05, 0.27, 0.43), with 1 Ta at 2.04 Å and 1 O at 1.45 Å. Form B, which is 0.13 eV higher, is at (0.49, 0.16, 0.24), with 1 Ta at 1.99 Å and 1 O at 1.45 Å. Form C, which is 0.16 eV higher, is at (0.13, 0.49, 0.02), with 1 Ta at 2.02 Å and 1 O at 1.46 Å. Form D, which is 0.35 eV higher, is at (0.33, 0.06, 0.14), with 1 Ta at 1.99 Å and 1 O at 1.45 Å. Energies are counted from the interstitial's lowest form. The interstitial's lowest hops are one from form A to form A, in which 2 atoms move together, by 0.76 and 0.76 Å, with its saddle at 0.14 eV; one from form C to form C, in which 2 atoms move together, by 0.86 and 0.86 Å, at 0.26 eV; one from form B to form D, in which 2 atoms move together, by 1.06 and 0.87 Å, at 0.36 eV; another from form B to form D, in which 2 atoms move together, by 1.06 and 0.87 Å, at 0.36 eV; one from form C to form D, in which 2 atoms move together, by 2.79 and 0.86 Å, at 0.52 eV. Of 80 candidate hops, 13 were followed to a saddle. As the potential relaxes them, without DFT, the hops that it followed to a saddle cross the crystal in the ab plane at 0.81 eV, which is at best an upper limit. That figure doesn't count as a value. Halfway along, and roughly relaxed by the potential in the smaller cell, 3 hops whose saddles weren't reached lie at 0.03 eV (though its saddle is probably over 0.16), 0.21 eV and 0.63 eV. The search broke down there, so that is no result. 2 of their bands had their highest images at 19.00 eV and 19.77 eV when given up, which is no result either. The search was then repeated with PET-OMat as the potential. As the potential relaxes them, without DFT, the hops that it followed to a saddle cross the crystal in the ab plane at 0.66 eV, which is at best an upper limit. That figure doesn't count as a value. Halfway along, and roughly relaxed by the potential in the smaller cell, 2 hops whose saddles weren't reached lie at 0.09 eV (though its saddle is probably over 0.14) and 0.20 eV. The search broke down there, so that is no result. Their bands had their highest images at 10.69 eV and 3.91 eV when given up, which is no result either. Every barrier, place, length and energy here, but the perfect crystal's, comes from structures that the learned potential relaxed and DFT didn't. Fixed settings of the search for hops, unless a run says otherwise: BFGS relaxes the defect's forms to 0.015 eV/Å or for 150 steps, whichever comes first. A band starts with 5 to 9 images between its ends, and has springs of 1 eV/Å² and the improved tangent. FIRE moves it to 0.3 eV/Å or for 25 steps, and then, with its top image climbing and looser limits for the others, to 0.04 eV/Å or for 80 steps. A band that passes a resting place is split there. A top image that hasn't settled is then moved on its own, by BFGS. A hop is given up if its ends relax to other places, if over 0.12 eV/Å is left on its top image, or if an atom jumps over 2.2 Å between images. In a larger cell BFGS relaxes each form and saddle to 0.01 eV/Å or for 110 steps, with a saddle kept from moving along its band. Any band still running 120 minutes into the search is stopped, and so is any relaxation at 180 minutes. Within one search, any second potential only recalculates the energies, with no atom moved, and its figures aren't given here."]}, "run_times": {"this_calculation": ["The learned potential PET-MAD, relaxations and nudged elastic bands for an interstitial's hops (73 atoms, at least 13 paths, minima and saddles relaxed again with 217 atoms): 2.1 h on 16 vCPUs (Intel Xeon).", "The learned potential PET-OMat, relaxations and nudged elastic bands for an interstitial's hops (73 atoms, at least 27 paths, minima and saddles relaxed again with 217 atoms): 2.0 h on 16 vCPUs (AMD EPYC).", "Together these used 66 vCPU-hours."]}}